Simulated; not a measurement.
{"material": "amorphous Ge₄₈Se₃₂Te₂₀", "family": "selector and phase-change alloys", "design": {"base": "Ge", "second": "Te", "second_percent": 20, "third": "Se", "third_percent": 32, "fourth": null, "fourth_percent": 0}, "nominal_atomic_percent": {"Ge": 48.0, "Se": 32.0, "Te": 20.0}, "method": "One cell of this glass, which learned potentials quenched from the melt and DFT then relaxed. One cell's values scatter about the glass's. The melts were cooled under a load, which was chosen to bring six trial glasses near their measured densities. So fast a quench leaves more disorder than a real glass has, and the composition may really crystallise or unmix. VASP then calculated the cells in r²SCAN+rVV10 at one k-point, without spin. A cell counts as relaxed if no force is over 0.15 eV/Å. A learned potential proposes how the ions follow a strain or a field, and directions in which it slides are pinned. That can leave one cell's modulus a fifth too high. The moduli are Voigt's averages, an upper bound. Neighbours are counted within 0.4 Å of the sum of their covalent radii but not across four-membered rings, and their means are over the atoms. The mean bond length averages each kind of bond's median. The formation energy is from the elements' crystals and molecules, whose runs had their own cutoff and k-meshes, with no correction. The electrons' responses are plain r²SCAN's. The spectrum is of independent electrons on a finer mesh, with the empty bands raised by HSE06's shift. Tauc's line is fitted where α is 100,000 to 400,000 per cm. The index is at 1550 nm, from that spectrum alone. The index leaves out the defects' absorption, below the Tauc gap or under 0.25 eV in r²SCAN. A nearly gapless cell's index can be a fifth from the others'.", "check_against_measurements": {"summary": "Against measurements on chalcogenide films and glasses, this method's mean error, and its root-mean-square error in a change, were: density 3% low and 4% (32 cases, and 1 with no value); Young's modulus 14% low and 20% (32 cases); index 7% high and 11% (18 cases); dielectric constant κ 4% high and 24% (8 cases, and 2 with no value); Tauc gap 22% low and 29% (27 cases). Over amorphous materials of all sorts, they were 1% high and 2% for 50 bond lengths, and 1% high and 13% for 53 coordination numbers. Between like materials the Tauc gap did no better than predicting no change. There were too few cases to judge dielectric constant κ. No formation energy or thermal conductivity was compared.", "properties": {"density": {"bar": "met", "least_change_taken_as_resolved": "10%"}, "Young's modulus": {"bar": "missed, with an error in a change of 20%, against a bar of 13% and 44% for predicting no change", "least_change_taken_as_resolved": "22%"}, "refractive index": {"bar": "missed, with an error in a change of 11%, against a bar of 3.5% and 22% for predicting no change", "least_change_taken_as_resolved": "13%"}, "mean bond length": {"bar": "missed, with an error in a change of 2.7% among films, against a bar of 2% and 22% for predicting no change", "least_change_taken_as_resolved": "4%"}, "mean coordination number": {"bar": "missed, with an error in a change of 13% (15% among films), against a bar of 10% and 69% for predicting no change", "least_change_taken_as_resolved": "17%"}}, "failed": {"Tauc gap, between like materials": "an error in a change of 29%, against a bar of 9% and 24% for predicting no change"}}, "atoms_in_the_cell": {"Ge": 48, "Se": 32, "Te": 20}, "density_g_per_cm3": 5.056, "youngs_modulus_gpa": 25.824, "mean_coordination": 2.9, "mean_bond_length_angstrom": 2.574, "formation_energy_ev_per_atom": -0.052, "static_dielectric_constant": 25.928, "refractive_index": 4.138, "tauc_gap_ev": 0.513, "bulk_modulus_gpa": 22.861, "shear_modulus_gpa": 9.843, "electronic_dielectric_constant": 13.447, "hse06_gap_between_levels_at_gamma_ev": 0.779, "failures": [], "structure_from_the_learned_potential": {"cubic_cell_side_angstrom": 14.124, "positions_angstrom": {"Ge": [[0.715, 3.364, 11.045], [9.063, 13.73, 7.301], [1.794, 6.394, 3.283], [6.66, 6.76, 6.637], [6.578, 13.189, 13.013], [11.334, 6.911, 5.618], [6.6, 6.743, 3.025], [7.455, 10.792, 12.812], [0.891, 12.398, 0.346], [8.275, 4.697, 12.674], [8.003, 2.247, 11.226], [13.447, 10.769, 8.691], [0.443, 9.418, 4.971], [5.449, 13.742, 8.191], [12.57, 9.232, 11.754], [4.486, 8.01, 13.354], [1.542, 1.271, 7.704], [10.217, 9.577, 3.137], [2.858, 1.917, 11.007], [4.45, 5.462, 12.81], [9.444, 4.815, 7.876], [10.594, 4.658, 4.489], [11.562, 11.37, 7.02], [0.877, 9.274, 7.417], [7.107, 0.25, 2.475], [2.821, 0.512, 3.906], [3.385, 1.62, 0.264], [1.379, 6.914, 12.863], [0.192, 13.115, 12.018], [4.404, 4.132, 5.688], [7.893, 9.488, 0.791], [4.14, 13.52, 13.541], [1.229, 1.922, 5.346], [1.07, 2.613, 1.155], [10.901, 10.588, 13.144], [10.702, 0.476, 3.746], [13.252, 3.992, 7.652], [12.738, 1.826, 4.69], [7.236, 7.367, 10.809], [6.753, 12.619, 4.988], [9.286, 4.419, 1.941], [3.791, 7.802, 5.522], [8.225, 1.894, 6.599], [12.419, 7.098, 8.002], [10.956, 1.749, 13.644], [10.027, 13.36, 10.744], [3.52, 12.419, 7.025], [12.105, 11.285, 2.729]], "Se": [[0.692, 6.981, 8.031], [13.792, 1.942, 9.13], [6.052, 5.353, 10.849], [2.289, 9.021, 13.484], [9.195, 10.58, 11.242], [11.786, 5.195, 9.353], [9.49, 12.865, 5.05], [4.346, 5.795, 3.702], [9.036, 7.07, 12.295], [10.554, 4.247, 13.959], [10.47, 1.841, 11.159], [8.337, 10.988, 2.583], [11.317, 13.565, 8.15], [1.876, 4.194, 5.526], [8.834, 1.985, 3.12], [11.739, 12.821, 12.54], [11.236, 13.314, 1.791], [1.351, 13.014, 7.93], [3.225, 11.759, 0.722], [7.112, 13.922, 10.836], [6.15, 8.62, 5.24], [6.035, 0.763, 5.987], [7.741, 3.081, 8.794], [13.658, 10.478, 1.078], [3.499, 12.405, 4.57], [7.928, 0.491, 0.191], [9.81, 8.784, 5.402], [2.696, 6.056, 11.105], [4.612, 2.62, 12.507], [4.632, 5.937, 7.522], [11.722, 8.993, 9.407], [11.225, 2.99, 6.433]], "Te": [[9.811, 7.734, 1.316], [0.688, 10.432, 10.999], [2.072, 5.385, 0.719], [7.749, 4.812, 5.291], [3.091, 13.378, 11.163], [5.63, 9.529, 11.383], [8.39, 7.583, 8.427], [13.495, 11.867, 4.946], [6.781, 4.679, 0.875], [7.405, 11.661, 7.663], [12.948, 6.883, 12.751], [13.783, 1.854, 13.092], [4.768, 1.929, 2.53], [12.759, 3.667, 2.872], [3.804, 2.286, 8.59], [5.442, 8.907, 1.546], [2.432, 9.177, 3.304], [0.673, 0.06, 2.331], [3.401, 9.843, 7.732], [13.066, 7.633, 3.792]]}}, "structure_relaxed_by_dft": {"cubic_cell_side_angstrom": 14.116, "positions_angstrom": {"Ge": [[0.654, 3.402, 10.97], [8.954, 13.631, 7.243], [1.854, 6.386, 3.275], [6.697, 7.009, 6.68], [6.59, 13.112, 12.991], [11.337, 7.078, 5.832], [6.678, 6.744, 2.977], [7.531, 10.754, 12.748], [0.933, 12.384, 0.37], [8.394, 4.687, 12.694], [7.872, 2.122, 11.248], [13.434, 10.781, 8.757], [0.518, 9.432, 4.981], [5.368, 13.905, 8.211], [12.589, 9.188, 11.856], [4.545, 7.847, 13.218], [1.48, 1.406, 7.449], [10.27, 9.632, 3.168], [2.757, 1.823, 10.896], [4.481, 5.238, 12.72], [9.153, 4.633, 8.074], [10.557, 4.885, 4.611], [11.561, 11.338, 7.057], [0.949, 9.341, 7.449], [7.017, 0.176, 2.374], [2.999, 0.556, 3.923], [3.221, 1.55, 0.18], [1.427, 6.766, 12.867], [0.195, 13.142, 12.036], [4.455, 4.233, 5.752], [8.028, 9.451, 0.73], [4.127, 13.45, 13.481], [1.258, 2.207, 5.06], [0.849, 2.589, 1.354], [10.878, 10.605, 13.158], [10.596, 0.433, 3.814], [13.146, 4.094, 7.513], [12.602, 1.708, 4.864], [7.27, 7.357, 10.79], [6.539, 12.485, 4.953], [9.303, 4.264, 2.025], [3.78, 7.82, 5.497], [8.083, 1.773, 6.55], [12.555, 7.159, 8.124], [10.934, 1.792, 13.559], [10.111, 13.431, 10.688], [3.484, 12.516, 7.09], [12.121, 11.311, 2.726]], "Se": [[0.833, 7.064, 8.144], [13.741, 2.038, 8.931], [6.125, 5.334, 10.752], [2.346, 8.875, 13.463], [9.286, 10.599, 11.187], [11.922, 5.224, 9.366], [9.416, 12.757, 5.006], [4.411, 5.837, 3.684], [9.071, 7.101, 12.278], [10.599, 4.293, 14.028], [10.438, 1.914, 11.076], [8.328, 10.924, 2.584], [11.236, 13.58, 8.099], [1.983, 4.458, 5.673], [8.712, 1.902, 3.128], [11.781, 12.827, 12.539], [11.264, 13.343, 1.831], [1.232, 13.12, 7.752], [3.251, 11.659, 0.689], [7.122, 13.813, 10.79], [6.097, 8.734, 5.151], [5.898, 0.71, 5.879], [7.456, 2.786, 8.78], [13.644, 10.456, 1.096], [3.665, 12.355, 4.634], [8.022, 0.382, 0.164], [9.866, 9.023, 5.456], [2.637, 5.823, 11.058], [4.533, 2.515, 12.392], [4.711, 6.084, 7.553], [11.742, 9.014, 9.493], [11.008, 3.117, 6.445]], "Te": [[9.905, 7.727, 1.396], [0.686, 10.422, 11.078], [2.108, 5.238, 0.74], [7.859, 4.931, 5.545], [3.147, 13.273, 11.033], [5.68, 9.481, 11.308], [8.447, 7.739, 8.468], [13.462, 11.861, 4.948], [6.835, 4.703, 0.88], [7.22, 11.602, 7.587], [12.987, 6.819, 12.89], [13.712, 1.881, 13.112], [4.775, 1.951, 2.351], [12.649, 3.534, 2.942], [3.741, 2.317, 8.497], [5.559, 8.782, 1.408], [2.471, 9.194, 3.236], [0.768, 14.081, 2.443], [3.459, 9.962, 7.818], [13.094, 7.599, 3.941]]}}, "run_times": ["melt and quench on a learned NEP in LAMMPS, and an anneal on PET-MAD-S 1.6, 6 runs (100 atoms): 723 to 1,436 s each on 4 vCPUs (AMD EPYC, Intel Xeon).", "r²SCAN+rVV10 relaxation in VASP, 6 runs (100 atoms): 403 to 737 s each on 16 vCPUs (AMD EPYC, Intel Xeon).", "r²SCAN response to a field in VASP, 3 runs (100 atoms): 1,287 to 2,384 s each on 16 vCPUs (AMD EPYC, Intel Xeon).", "r²SCAN+rVV10 force constants in VASP, 3 runs (100 atoms): 403 to 696 s each on 16 vCPUs (AMD EPYC).", "r²SCAN+rVV10 elastic constants in VASP, 6 runs (100 atoms): 512 to 1,371 s each on 16 vCPUs (AMD EPYC, Intel Xeon).", "HSE06 levels in VASP, 4 runs (100 atoms): 160 to 201 s each on 16 vCPUs (AMD EPYC, Intel Xeon).", "r²SCAN optical spectrum in VASP, 4 runs (100 atoms): 349 to 595 s each on 16 vCPUs (AMD EPYC, Intel Xeon).", "r²SCAN response to a field in VASP, with no result: 128 s on 16 vCPUs (Intel Xeon)."]}